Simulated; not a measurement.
{"formula": "Y3FeSe", "space_group": "P2_1/m", "property": "magnetic ground state among collinear orders", "method": {"name": "r²SCAN", "program": "dft", "known_error": "On metals of V to Ni other than oxides and halides in our tests, it told rightly whether a magnet has a net moment or is an antiferromagnet in 82 of 96, made strong magnets' net moments 14% too large on average, and gave moments to 13 of 22 that have no magnetic order. Its competing phases and elements may have used any of our builds. Put on one zero, their energies agreed within 0.13 meV per atom in nine of ten, but about one magnetic run in fifty ended in another state."}, "notes": ["The moments are spins alone, and a site's is that within a sphere whose radius is about 0.4 of its atom's shortest bond.", "A label such as Y1 counts that element's sites, in the structure's order.", "Plain r²SCAN's moments in the antiferromagnetic metals that we tested were about right where the measured ones are large, but 1 to 2 μB too high where those are about 2 μB or less. Plain r²SCAN also gives moments, small or large, to many metals that have no magnetic order."], "caution": "Some of these results are doubtful; see the notes after them.", "structure": {"cell": {"a": 8.433, "b": 3.738, "c": 8.461, "beta": 110.19}, "sites": [["Y", "2e", 0.0787, 0.25, 0.2464], ["Y", "2e", 0.3048, 0.25, 0.9559], ["Y", "2e", 0.6582, 0.25, 0.3876], ["Fe", "2e", 0.071, 0.25, 0.5833], ["Se", "2e", 0.6335, 0.25, 0.736]], "relaxed_in": "r²SCAN", "starting_structure": "a calculated one from the Alexandria database"}, "values": {"magnetic_order": "antiferromagnetic", "kind_of_order_is_decided_in_this_method": true, "net_moment_μB_per_formula_unit": 0.0, "site_moments_μB": {"Y1": [0.18, -0.18], "Y2": [0.06, -0.06], "Y3": [0.25, -0.25], "Fe": [2.53, -2.53]}, "list_of_orders": [{"order": "the ground state's order (spins opposed in none of the Fe–Fe pairs at 2.40 Å, none at 7.73 Å and all at 8.05 Å)", "energy_meV_per_magnetic_atom": -20}, {"order": "spins opposed in none of the Fe–Fe pairs at 2.40 Å, all at 7.73 Å and all at 8.05 Å", "energy_meV_per_magnetic_atom": -12.1}, {"order": "spins opposed in none of the Fe–Fe pairs at 2.40 Å, all at 7.73 Å and none at 8.05 Å", "energy_meV_per_magnetic_atom": -8.8}, {"order": "parallel spins", "energy_meV_per_magnetic_atom": 0}, {"order": "spins opposed in all of the Fe–Fe pairs at 2.40 Å, none at 7.73 Å and none at 8.05 Å", "energy_meV_per_magnetic_atom": 281}]}, "ground_state": {"method": "r²SCAN", "program": "dft", "energy_above_hull_meV_per_atom": 86}, "notes_on_the_results": {"notes": ["By their coarse meshes of k-points, the list's energies can be several meV off.", "Spins are parallel out to 7.78 Å, and opposed in all of the Fe–Fe pairs at 8.05 Å and in all at 8.39 Å. The spins form (102) layers 1.5 to 1.6 Å apart, two up and two down. The pairs that Se bridges at over 140° are Y–Se–Y at 5.94 Å (163°), all opposed.", "This is the lowest state found from ten collinear starts. The list's distances and energies, per Fe, are from rougher runs with fewer k-points, on the structure relaxed from parallel spins. With the two compared states relaxed and with the full k-points, this state lies 24 meV per Fe below parallel spins. The list leaves out further states, from +193 up."]}}